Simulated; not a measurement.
{"material": "MoSi₂ on O-terminated diamond(110)", "family": "contacts to diamond", "design": {"semiconductor": "diamond", "face": "(110)", "contact": "MoSi2", "termination": "O"}, "name": "MoSi₂ on O-terminated diamond(110)", "semiconductor": "diamond", "semiconductor_face": "(110)", "contact": "MoSi2", "contact_structure": "MoSi₂ type", "contact_space_group": "I4/mmm", "spin": "none, so any magnetic order is left out", "terminating_element": "O", "segregated_element": null, "method": "Periodic cells of alternating semiconductor and contact, each with two interfaces and its own orientation of the contact, which takes the strain. The learned potential PET-MAD chose each cell's endings and arrangement. Our DFT code then relaxed all but the semiconductor's middle in r²SCAN (PAW, 480 eV). A barrier joins r²SCAN's Fermi level to the bulk's HSE06 band edges through the electrostatic potential in that middle, with spin–orbit coupling in the valence edge. It and the interface energy are means of the cell's two interfaces. The interface energy is against the bulk semiconductor and the strained contact, whose strain energy is the learned potential's, at the chemical potentials given, which are in the middle of any range that is left free, and against the pure element for any added atoms. That with no reservoir has each cell at the potentials that favour it least, of those that the two crystals allow. A relaxation has settled once its forces are under 0.12 eV/Å and the next step promises under 0.03 eV, or once they are under 0.35 eV/Å and two steps have gained under 0.03 eV.", "check_against_measurements": {"summary": "This method failed its comparison with measurements on such contacts. Against published hole barriers of 38 contacts on bare or terminated diamond, it was 0.62 eV off (root mean square), and 0.31 eV too high on average. The difference between two contacts or terminations was 0.66 eV off, which ties with the 0.67 eV of predicting none. Compounds and interface energies are unchecked. That comparison came before terminated faces were made to keep their order, and a rerun of most of those cases was no better. The calculated gap is 5.30 eV, against a measured 5.47 (as quoted by Baumann and Nemanich, Journal of Applied Physics 83, 2072, 1998). So these values are this method's, and aren't known to be a real contact's.", "properties": {}}, "notes": ["with one cell, the barrier is that of the arrangement found, and another search could give a different one", "the interface energy includes the added atoms' binding, against their own gas or crystal, so it can be negative", "every interface is clean and at 0 K; the search lets the outer 3 to 4 Å of each crystal mix, which for a reactive metal can take up most or all of the contact, as that may be only 11 Å thick", "the search is short and can miss the lowest arrangement, and the barriers have no image lowering or band bending", "the k-mesh is shifted to leave out the zone's centre, so states at a band's very edge aren't sampled; a negative barrier means that the Fermi level lies in the band, and its size is rough", "VASP supplied the band edges' small steps from the k-mesh to the true extrema, and the spin–orbit shift", "each face has one terminating atom for each of its outer atoms, and the search favoured arrangements that keep that layer on it under the contact"], "caution": "Some of these results are doubtful; see the notes after them.", "electron_barrier_eV": 2.93, "hole_barrier_eV": 2.37, "hse06_band_gap_eV": 5.3, "interface_energy_J_per_m2": -2.28, "interface_energy_with_no_reservoir_J_per_m2": -1.86, "values_are": "means over the cells", "cells_without_a_result": 0, "barrier_standard_error_eV": 0.52, "barrier_standard_error_is": "from the 0.52 eV by which such a contact's cells usually scatter", "chemical_potentials_against_the_elements_eV": {"C": 0.0, "Mo": -0.71, "Si": -0.35}, "cells": [{"contact_face": "(101)", "contact_strains_percent": [3.0, -3.5], "area_angstrom2": 53.8, "formula": "C192Mo16O24Si40", "electron_barrier_eV": 2.93, "hole_barrier_eV": 2.37, "interface_energy_J_per_m2": -2.28, "rough_electron_barriers_at_the_semiconductors_upper_and_lower_faces_from_the_field_in_its_middle_eV": [3.06, 2.79], "k_mesh": [6, 2, 1], "largest_force_eV_per_angstrom": 0.281, "relaxation_settled": true, "thickest_mixed_layer_angstrom": 0.0, "contact_atoms": 56, "contact_atoms_over_3.6_angstrom_from_the_semiconductors": 48, "structure_from_the_learned_potential": {"lattice_angstrom": [[-2.518, 3.561, 0.0], [-10.071, -7.121, 0.0], [1.63, 2.324, 37.637]], "species": ["Si", "Si", "Si", "Si", "Mo", "Mo", "Mo", "Mo", "Si", "Si", "Si", "Si", "O", "Si", "Si", "Si", "Si", "O", "O", "O", "O", "O", "O", "O", "O", "O", "O", "O", "C", "C", "C", "C", "C", "C", "C", "C", "C", "C", "C", "C", "C", "C", "C", "C", "C", "C", "C", "C", "C", "C", "C", "C", "C", "C", "C", "C", "C", "C", "C", "C", "C", "C", "C", "C", "C", "C", "C", "C", "C", "C", "C", "C", "C", "C", "C", "C", "C", "C", "C", "C", "C", "C", "C", "C", "C", "C", "C", "C", "C", "C", "C", "C", "C", "C", "C", "C", "C", "C", "C", "C", "C", "C", "C", "C", "C", "C", "C", "C", "C", "C", "C", "C", "C", "C", "C", "C", "C", "C", "C", "C", "C", "C", "C", "C", "C", "C", "C", "C", "C", "C", "C", "C", "C", "C", "C", "C", "C", "C", "C", "C", "C", "C", "C", "C", "C", "C", "C", "C", "C", "C", "C", "C", "C", "C", "C", "C", "C", "C", "C", "C", "C", "C", "C", "C", "C", "C", "C", "C", "C", "C", "C", "C", "C", "C", "C", "C", "C", "C", "C", "C", "C", "C", "C", "C", "C", "C", "C", "C", "C", "C", "C", "C", "C", "C", "C", "C", "C", "C", "C", "C", "C", "C", "C", "C", "C", "C", "C", "C", "C", "C", "C", "C", "C", "C", "C", "C", "C", "C", "C", "C", "O", "O", "O", "O", "O", "O", "O", "O", "O", "O", "O", "Si", "Si", "Si", "Si", "O", "Si", "Si", "Si", "Si", "Mo", "Mo", "Mo", "Mo", "Si", "Si", "Si", "Si", "Si", "Si", "Si", "Si", "Mo", "Mo", "Mo", "Mo", "Si", "Si", "Si", "Si", "Si", "Si", "Si", "Si", "Mo", "Mo", "Mo", "Mo", "Si", "Si", "Si", "Si"], "cartesian_positions_angstrom": [[-0.608, -0.126, -15.284], [-5.02, 0.696, -15.285], [-8.818, -4.641, -15.247], [-6.906, -1.999, -15.224], [-2.607, 1.168, -14.303], [-4.491, -1.605, -14.275], [-10.817, -3.356, -14.2], [-6.375, -4.289, -14.132], [-6.473, -0.297, -13.465], [-2.088, -1.125, -13.492], [-8.442, -3.062, -13.414], [-10.361, -5.641, -13.403], [-2.528, -0.666, -11.842], [-4.056, -1.536, -11.842], [-8.667, -1.092, -11.7], [-11.227, -3.411, -11.711], [-2.492, 1.086, -11.624], [-2.452, 2.829, -11.03], [-5.126, -0.751, -10.908], [-10.121, -4.173, -10.827], [-7.51, -0.477, -10.735], [-8.732, -5.719, -10.735], [-8.941, -2.292, -10.611], [-6.534, -2.507, -10.59], [-7.344, -3.73, -10.56], [-3.548, -2.41, -10.568], [-3.76, 0.99, -10.545], [-1.302, 0.89, -10.445], [-5.056, -1.012, -9.515], [-10.1, -4.502, -9.487], [-8.792, -5.283, -9.462], [-2.508, 2.594, -9.462], [-3.785, 1.794, -9.442], [-7.547, -0.922, -9.407], [-3.717, -1.739, -9.411], [-1.274, 1.722, -9.367], [-8.821, -1.754, -9.349], [-6.346, -1.829, -9.335], [-7.522, -4.43, -9.306], [-2.493, -0.945, -9.239], [-5.033, -0.007, -8.244], [-10.079, -3.563, -8.229], [-10.053, -7.112, -8.242], [-8.797, -6.236, -8.227], [-5.023, -3.545, -8.191], [-6.273, 0.879, -8.175], [-8.819, -2.692, -8.171], [-3.77, 0.874, -8.169], [-2.494, 0.005, -8.159], [-6.293, -2.689, -8.128], [-1.242, 0.874, -8.136], [-7.553, -3.546, -8.125], [-5.021, -0.899, -6.944], [-10.066, -4.462, -6.944], [-7.552, -0.892, -6.919], [-8.811, -5.352, -6.944], [-2.51, 2.656, -6.944], [-3.762, -1.789, -6.917], [-3.77, 1.765, -6.918], [-8.814, -1.79, -6.912], [-11.32, -5.348, -6.91], [-6.287, -1.774, -6.901], [-7.556, -4.464, -6.898], [-2.506, -0.898, -6.888], [-10.066, -3.568, -5.679], [-8.804, -6.24, -5.681], [0.01, -0.0, -5.681], [-5.031, -3.557, -5.658], [-6.282, 0.884, -5.661], [-5.02, -0.0, -5.676], [-6.292, -2.671, -5.65], [-1.25, 0.886, -5.654], [-3.762, 0.887, -5.655], [-8.812, -2.68, -5.657], [-7.552, -3.566, -5.653], [-2.508, -0.004, -5.653], [-7.552, -0.896, -4.402], [-10.065, -4.452, -4.408], [-8.813, -5.349, -4.415], [-5.026, -0.891, -4.41], [-3.768, -1.781, -4.404], [-7.557, -4.454, -4.4], [-2.515, 2.669, -4.412], [-11.324, -5.339, -4.404], [-2.512, -0.886, -4.4], [-6.287, -1.778, -4.4], [-8.814, -1.783, -4.406], [-3.775, 1.78, -4.402], [-2.518, 0.0, -3.147], [-3.777, -2.67, -3.147], [0.0, 0.0, -3.147], [-3.777, 0.89, -3.147], [-10.071, -3.561, -3.147], [-1.259, 0.89, -3.147], [-7.553, -3.561, -3.147], [-8.812, -6.231, -3.147], [-5.036, -3.561, -3.147], [-8.812, -2.67, -3.147], [-5.036, 0.0, -3.147], [-6.294, -2.67, -3.147], [-1.259, 1.78, -1.888], [-2.518, -0.89, -1.888], [-8.812, -5.341, -1.888], [-2.518, 2.67, -1.888], [-8.812, -1.78, -1.888], [-10.071, -4.451, -1.888], [-6.294, -1.78, -1.888], [-7.553, -4.451, -1.888], [-3.777, -1.78, -1.888], [-7.553, -0.89, -1.888], [-3.777, 1.78, -1.888], [-5.036, -0.89, -1.888], [-10.071, -3.561, -0.629], [-1.259, 0.89, -0.629], [-7.553, -3.561, -0.629], [-8.812, -6.231, -0.629], [-5.036, -3.561, -0.629], [-8.812, -2.67, -0.629], [-5.036, 0.0, -0.629], [-6.294, -2.67, -0.629], [-2.518, 0.0, -0.629], [-3.777, -2.67, -0.629], [0.0, 0.0, -0.629], [-3.777, 0.89, -0.629], [-8.812, -1.78, 0.629], [-10.071, -4.451, 0.629], [-6.294, -1.78, 0.629], [-7.553, -4.451, 0.629], [-3.777, -1.78, 0.629], [-7.553, -0.89, 0.629], [-3.777, 1.78, 0.629], [-5.036, -0.89, 0.629], [-11.33, -5.341, 0.629], [-2.518, -0.89, 0.629], [-8.812, -5.341, 0.629], [-2.518, 2.67, 0.629], [-5.036, -3.561, 1.888], [-8.812, -2.67, 1.888], [-5.036, 0.0, 1.888], [-6.294, -2.67, 1.888], [-2.518, 0.0, 1.888], [-3.777, -2.67, 1.888], [0.0, 0.0, 1.888], [-3.777, 0.89, 1.888], [-10.071, -3.561, 1.888], [-1.259, 0.89, 1.888], [-7.553, -3.561, 1.888], [-11.33, -2.67, 1.888], [-3.777, -1.78, 3.147], [-7.553, -0.89, 3.147], [-3.777, 1.78, 3.147], [-5.036, -0.89, 3.147], [-1.259, 1.78, 3.147], [-2.518, -0.89, 3.147], [-8.812, -5.341, 3.147], [-2.518, 2.67, 3.147], [-8.812, -1.78, 3.147], [-10.071, -4.451, 3.147], [-6.294, -1.78, 3.147], [-7.553, -4.451, 3.147], [-11.333, -2.668, 4.399], [-7.554, -3.56, 4.412], [0.0, -0.003, 4.399], [-3.774, 0.889, 4.386], [-6.292, -2.678, 4.416], [-8.816, -2.669, 4.421], [-1.256, 0.89, 4.403], [-2.516, -0.003, 4.405], [-10.074, -3.557, 4.413], [-5.041, 0.005, 4.396], [-6.305, 0.889, 4.402], [-7.556, -0.018, 4.426], [-8.817, -5.335, 5.654], [-7.56, -4.445, 5.678], [-2.519, 2.662, 5.642], [-8.821, -1.773, 5.688], [-2.517, -0.901, 5.652], [-11.327, -5.341, 5.669], [-10.075, -4.45, 5.676], [-3.778, 1.77, 5.634], [-5.039, -0.898, 5.651], [-6.289, -1.789, 5.689], [-7.552, -0.911, 5.695], [-3.782, -1.787, 5.655], [-8.805, -6.219, 6.902], [-7.556, -3.547, 6.937], [0.013, -0.004, 6.884], [-8.82, -2.662, 6.968], [-1.25, 0.875, 6.921], [-2.513, -0.002, 6.9], [-10.072, -3.552, 6.948], [-3.779, 0.882, 6.871], [-5.045, 0.003, 6.9], [-6.278, -2.686, 6.974], [-7.553, -0.026, 6.957], [-6.309, 0.885, 6.897], [-8.823, -5.331, 8.146], [-2.507, 2.648, 8.106], [-7.553, -4.441, 8.218], [-8.819, -1.772, 8.253], [-2.514, -0.91, 8.124], [-11.33, -5.351, 8.205], [-10.089, -4.479, 8.224], [-3.764, 1.781, 8.132], [-5.049, -0.894, 8.149], [-6.286, -1.76, 8.238], [-7.539, -0.913, 8.251], [-3.779, -1.751, 8.17], [-7.571, -3.502, 9.369], [-8.83, -6.236, 9.341], [-10.079, -7.179, 9.33], [-2.53, -0.007, 9.403], [-1.239, 0.796, 9.447], [-8.837, -2.735, 9.588], [-3.738, 0.827, 9.211], [-10.131, -3.552, 9.48], [-6.308, -2.877, 9.742], [-4.98, 0.193, 9.545], [-4.949, -3.54, 9.512], [-6.263, 0.846, 9.244], [-8.863, -5.393, 10.406], [-2.525, -0.822, 10.5], [-2.626, 2.672, 10.391], [-4.929, -0.585, 10.645], [-8.915, -2.034, 10.776], [-1.062, 1.04, 10.824], [-6.268, -2.563, 11.086], [-7.166, -0.649, 10.668], [-10.376, -3.83, 11.021], [-3.673, -2.27, 12.014], [-3.426, 1.041, 12.031], [-3.658, -0.65, 11.692], [-10.326, -2.149, 11.644], [-1.636, 2.302, 11.642], [-5.002, -3.288, 11.984], [-7.968, -4.147, 12.223], [-9.392, -6.556, 13.54], [-3.794, 1.382, 13.656], [-5.695, -1.23, 13.756], [-7.499, -3.953, 13.747], [-1.38, 1.845, 14.483], [-3.322, -0.899, 14.592], [-9.608, -2.692, 14.63], [-5.206, -3.573, 14.58], [-0.862, -0.458, 15.452], [-7.192, -2.29, 15.549], [-9.066, -4.97, 15.513], [-5.298, 0.39, 15.544], [-6.636, -4.59, 16.491], [-11.047, -3.697, 16.454], [-2.833, 0.78, 16.411], [-4.746, -1.906, 16.481], [-6.733, -0.635, 17.519], [-8.612, -3.305, 17.513], [-0.435, 1.147, 17.479], [-2.314, -1.521, 17.483], [-6.2, -2.925, 18.471], [-8.09, -5.597, 18.462], [-2.426, 2.41, 18.443], [-4.301, -0.251, 18.454], [-8.15, -1.65, 19.452], [-10.046, -4.32, 19.436], [-1.857, 0.123, 19.433], [-3.74, -2.547, 19.445], [-5.73, -1.284, 20.468], [-7.618, -3.936, 20.455], [-9.518, -6.607, 20.427], [-3.848, 1.384, 20.426], [-5.192, -3.566, 21.474], [-9.61, -2.658, 21.436], [-1.425, 1.786, 21.424], [-3.31, -0.918, 21.434]]}, "structure_relaxed_in_r2scan": {"lattice_angstrom": [[-2.518, 3.561, 0.0], [-10.071, -7.121, 0.0], [1.444, 2.337, 37.701]], "species": ["Si", "Si", "Si", "Si", "Mo", "Mo", "Mo", "Mo", "Si", "Si", "Si", "Si", "O", "Si", "Si", "Si", "Si", "O", "O", "O", "O", "O", "O", "O", "O", "O", "O", "O", "C", "C", "C", "C", "C", "C", "C", "C", "C", "C", "C", "C", "C", "C", "C", "C", "C", "C", "C", "C", "C", "C", "C", "C", "C", "C", "C", "C", "C", "C", "C", "C", "C", "C", "C", "C", "C", "C", "C", "C", "C", "C", "C", "C", "C", "C", "C", "C", "C", "C", "C", "C", "C", "C", "C", "C", "C", "C", "C", "C", "C", "C", "C", "C", "C", "C", "C", "C", "C", "C", "C", "C", "C", "C", "C", "C", "C", "C", "C", "C", "C", "C", "C", "C", "C", "C", "C", "C", "C", "C", "C", "C", "C", "C", "C", "C", "C", "C", "C", "C", "C", "C", "C", "C", "C", "C", "C", "C", "C", "C", "C", "C", "C", "C", "C", "C", "C", "C", "C", "C", "C", "C", "C", "C", "C", "C", "C", "C", "C", "C", "C", "C", "C", "C", "C", "C", "C", "C", "C", "C", "C", "C", "C", "C", "C", "C", "C", "C", "C", "C", "C", "C", "C", "C", "C", "C", "C", "C", "C", "C", "C", "C", "C", "C", "C", "C", "C", "C", "C", "C", "C", "C", "C", "C", "C", "C", "C", "C", "C", "C", "C", "C", "C", "C", "C", "C", "C", "C", "C", "C", "C", "C", "O", "O", "O", "O", "O", "O", "O", "O", "O", "O", "O", "Si", "Si", "Si", "Si", "O", "Si", "Si", "Si", "Si", "Mo", "Mo", "Mo", "Mo", "Si", "Si", "Si", "Si", "Si", "Si", "Si", "Si", "Mo", "Mo", "Mo", "Mo", "Si", "Si", "Si", "Si", "Si", "Si", "Si", "Si", "Mo", "Mo", "Mo", "Mo", "Si", "Si", "Si", "Si"], "cartesian_positions_angstrom": [[-0.556, -0.173, -15.285], [-4.917, 0.69, -15.273], [-8.769, -4.698, -15.268], [-6.819, -2.03, -15.243], [-2.548, 1.147, -14.283], [-4.419, -1.617, -14.258], [-10.763, -3.37, -14.193], [-6.31, -4.309, -14.121], [-6.418, -0.318, -13.516], [-2.033, -1.12, -13.473], [-8.399, -3.074, -13.493], [-10.317, -5.641, -13.428], [-2.494, -0.662, -11.846], [-4.032, -1.501, -11.842], [-8.667, -0.988, -11.724], [-11.181, -3.43, -11.698], [-2.478, 1.091, -11.613], [-2.432, 2.825, -11.03], [-5.143, -0.755, -10.912], [-10.07, -4.132, -10.775], [-7.51, -0.432, -10.704], [-8.768, -5.777, -10.682], [-8.954, -2.222, -10.675], [-6.561, -2.477, -10.58], [-7.384, -3.707, -10.55], [-3.552, -2.384, -10.563], [-3.731, 0.982, -10.524], [-1.265, 0.895, -10.463], [-5.068, -0.994, -9.514], [-10.09, -4.498, -9.465], [-8.788, -5.292, -9.438], [-2.489, 2.606, -9.467], [-3.767, 1.807, -9.439], [-7.557, -0.9, -9.401], [-3.731, -1.741, -9.395], [-1.266, 1.723, -9.383], [-8.825, -1.75, -9.379], [-6.358, -1.811, -9.343], [-7.515, -4.425, -9.312], [-2.498, -0.949, -9.236], [-5.041, 0.009, -8.251], [-10.074, -3.557, -8.221], [-10.057, -7.103, -8.242], [-8.795, -6.234, -8.214], [-5.036, -3.543, -8.18], [-6.294, 0.882, -8.179], [-8.821, -2.683, -8.182], [-3.775, 0.89, -8.174], [-2.501, 0.002, -8.153], [-6.302, -2.684, -8.138], [-1.251, 0.876, -8.145], [-7.56, -3.542, -8.13], [-5.036, -0.89, -6.952], [-10.067, -4.455, -6.942], [-7.555, -0.893, -6.921], [-8.811, -5.346, -6.936], [-2.507, 2.659, -6.946], [-3.779, -1.784, -6.921], [-3.78, 1.781, -6.922], [-8.821, -1.78, -6.92], [-11.318, -5.346, -6.913], [-6.292, -1.776, -6.912], [-7.56, -4.453, -6.904], [-2.525, -0.891, -6.885], [-10.067, -3.563, -5.676], [-8.808, -6.234, -5.675], [0.006, 0.001, -5.676], [-5.038, -3.561, -5.663], [-6.295, 0.887, -5.666], [-5.031, 0.004, -5.68], [-6.296, -2.67, -5.656], [-1.255, 0.886, -5.657], [-3.772, 0.893, -5.661], [-8.811, -2.673, -5.665], [-7.555, -3.565, -5.654], [-2.518, -0.001, -5.646], [-7.557, -0.892, -4.405], [-10.068, -4.45, -4.41], [-8.812, -5.343, -4.41], [-5.034, -0.889, -4.412], [-3.777, -1.783, -4.406], [-7.554, -4.451, -4.4], [-2.513, 2.666, -4.411], [-11.323, -5.342, -4.406], [-2.519, -0.891, -4.396], [-6.294, -1.778, -4.404], [-8.816, -1.784, -4.406], [-3.776, 1.782, -4.404], [-2.518, 0.0, -3.147], [-3.777, -2.67, -3.147], [0.0, 0.0, -3.147], [-3.777, 0.89, -3.147], [-10.071, -3.561, -3.147], [-1.259, 0.89, -3.147], [-7.553, -3.561, -3.147], [-8.812, -6.231, -3.147], [-5.036, -3.561, -3.147], [-8.812, -2.67, -3.147], [-5.036, 0.0, -3.147], [-6.294, -2.67, -3.147], [-1.259, 1.78, -1.888], [-2.518, -0.89, -1.888], [-8.812, -5.341, -1.888], [-2.518, 2.67, -1.888], [-8.812, -1.78, -1.888], [-10.071, -4.451, -1.888], [-6.294, -1.78, -1.888], [-7.553, -4.451, -1.888], [-3.777, -1.78, -1.888], [-7.553, -0.89, -1.888], [-3.777, 1.78, -1.888], [-5.036, -0.89, -1.888], [-10.071, -3.561, -0.629], [-1.259, 0.89, -0.629], [-7.553, -3.561, -0.629], [-8.812, -6.231, -0.629], [-5.036, -3.561, -0.629], [-8.812, -2.67, -0.629], [-5.036, 0.0, -0.629], [-6.294, -2.67, -0.629], [-2.518, 0.0, -0.629], [-3.777, -2.67, -0.629], [0.0, 0.0, -0.629], [-3.777, 0.89, -0.629], [-8.812, -1.78, 0.629], [-10.071, -4.451, 0.629], [-6.294, -1.78, 0.629], [-7.553, -4.451, 0.629], [-3.777, -1.78, 0.629], [-7.553, -0.89, 0.629], [-3.777, 1.78, 0.629], [-5.036, -0.89, 0.629], [-11.33, -5.341, 0.629], [-2.518, -0.89, 0.629], [-8.812, -5.341, 0.629], [-2.518, 2.67, 0.629], [-5.036, -3.561, 1.888], [-8.812, -2.67, 1.888], [-5.036, 0.0, 1.888], [-6.294, -2.67, 1.888], [-2.518, 0.0, 1.888], [-3.777, -2.67, 1.888], [0.0, 0.0, 1.888], [-3.777, 0.89, 1.888], [-10.071, -3.561, 1.888], [-1.259, 0.89, 1.888], [-7.553, -3.561, 1.888], [-11.33, -2.67, 1.888], [-3.777, -1.78, 3.147], [-7.553, -0.89, 3.147], [-3.777, 1.78, 3.147], [-5.036, -0.89, 3.147], [-1.259, 1.78, 3.147], [-2.518, -0.89, 3.147], [-8.812, -5.341, 3.147], [-2.518, 2.67, 3.147], [-8.812, -1.78, 3.147], [-10.071, -4.451, 3.147], [-6.294, -1.78, 3.147], [-7.553, -4.451, 3.147], [-11.322, -2.668, 4.407], [-7.548, -3.559, 4.412], [0.009, 0.004, 4.398], [-3.772, 0.886, 4.388], [-6.294, -2.667, 4.426], [-8.805, -2.667, 4.418], [-1.251, 0.89, 4.408], [-2.512, 0.0, 4.394], [-10.061, -3.556, 4.414], [-5.037, -0.003, 4.395], [-6.294, 0.887, 4.394], [-7.555, -0.001, 4.414], [-8.802, -5.338, 5.667], [-7.545, -4.447, 5.678], [-2.509, 2.675, 5.649], [-8.807, -1.78, 5.686], [-2.503, -0.892, 5.638], [-11.321, -5.338, 5.674], [-10.063, -4.451, 5.682], [-3.764, 1.776, 5.63], [-5.034, -0.892, 5.646], [-6.292, -1.777, 5.698], [-7.554, -0.892, 5.694], [-3.775, -1.78, 5.637], [-8.803, -6.226, 6.921], [-7.544, -3.552, 6.938], [0.019, -0.009, 6.911], [-8.81, -2.674, 6.96], [-1.24, 0.879, 6.935], [-2.5, -0.006, 6.887], [-10.07, -3.562, 6.963], [-3.759, 0.884, 6.861], [-5.032, 0.008, 6.881], [-6.284, -2.675, 6.986], [-7.544, -0.0, 6.969], [-6.293, 0.894, 6.876], [-8.816, -5.346, 8.173], [-2.498, 2.645, 8.149], [-7.552, -4.449, 8.224], [-8.806, -1.782, 8.233], [-2.493, -0.911, 8.111], [-11.326, -5.359, 8.237], [-10.076, -4.485, 8.256], [-3.751, 1.771, 8.119], [-5.033, -0.865, 8.128], [-6.285, -1.749, 8.268], [-7.543, -0.907, 8.288], [-3.763, -1.754, 8.122], [-7.562, -3.498, 9.346], [-8.827, -6.247, 9.382], [-10.072, -7.179, 9.389], [-2.525, -0.032, 9.355], [-1.249, 0.784, 9.483], [-8.824, -2.713, 9.534], [-3.73, 0.834, 9.243], [-10.107, -3.538, 9.49], [-6.322, -2.788, 9.696], [-5.01, 0.142, 9.373], [-4.936, -3.458, 9.571], [-6.27, 0.882, 9.227], [-8.851, -5.42, 10.456], [-2.55, -0.852, 10.498], [-2.559, 2.719, 10.502], [-4.998, -0.699, 10.434], [-8.878, -1.931, 10.665], [-1.149, 1.028, 10.865], [-6.426, -2.459, 11.046], [-7.165, -0.326, 10.862], [-10.258, -3.813, 11.01], [-4.054, -1.731, 12.436], [-3.96, 0.939, 12.174], [-3.792, -0.478, 11.444], [-10.23, -2.11, 11.646], [-1.47, 2.36, 11.682], [-5.244, -3.025, 12.099], [-7.885, -4.131, 12.211], [-9.433, -6.533, 13.61], [-3.807, 1.255, 13.796], [-5.884, -1.312, 14.047], [-7.675, -3.97, 13.815], [-1.479, 1.798, 14.461], [-3.444, -1.032, 14.675], [-9.722, -2.695, 14.672], [-5.331, -3.588, 14.64], [-0.976, -0.494, 15.46], [-7.379, -2.342, 15.649], [-9.19, -4.971, 15.545], [-5.351, 0.378, 15.628], [-6.77, -4.618, 16.548], [-11.163, -3.726, 16.46], [-2.925, 0.742, 16.463], [-4.842, -1.944, 16.574], [-6.837, -0.666, 17.584], [-8.729, -3.336, 17.584], [-0.556, 1.117, 17.508], [-2.417, -1.552, 17.551], [-6.326, -2.962, 18.545], [-8.22, -5.629, 18.517], [-2.544, 2.389, 18.496], [-4.412, -0.276, 18.537], [-8.27, -1.683, 19.508], [-10.167, -4.357, 19.478], [-1.956, 0.102, 19.488], [-3.84, -2.576, 19.508], [-5.837, -1.312, 20.554], [-7.735, -3.962, 20.522], [-9.636, -6.632, 20.488], [-3.958, 1.359, 20.52], [-5.329, -3.602, 21.541], [-9.751, -2.683, 21.507], [-1.546, 1.768, 21.503], [-3.425, -0.938, 21.507]]}}], "notes_on_the_results": {"notes": ["in cell 1 some or most of the terminating atoms have left the carbon, so the face is no longer as it's named", "the search could add or remove atoms at the chemical potentials given, as if from a reservoir, and the interface energy includes what that gained; had the two crystals been their only source, with pure elements left over, the same cells would give −1.86 J/m², or less if those elements reacted in turn"]}, "run_times": ["structure search with the learned potential PET-MAD, 4 runs (256 to 272 atoms): 1,615 to 2,123 s each on 16 vCPUs (AMD EPYC).", "r²SCAN relaxation in our DFT code (272 atoms): 1,068 s on 16 vCPUs (AMD EPYC).", "r²SCAN single point in our DFT code (272 atoms): 624 s on 16 vCPUs (AMD EPYC)."]}